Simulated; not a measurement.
{"formula": "MnPdTeO6", "space_group": "P-31c", "property": "effective masses", "method": {"name": "r²SCAN+U without spin–orbit coupling or phonons, as the bare bands' conductivity masses, averaged over each edge's carriers at 300 K", "program": "The DFT code and BoltzTraP2 26.3.1"}, "notes": ["A carrier's mass is the harmonic mean over directions.", "The distance to the next band is the least at one k-point, among the states within 0.1 eV of the edge.", "The masses are averaged over magnetic domains.", "The moments are held in their order, which a real crystal may have lost at 300 K. Another order, even of nearly the same energy, can halve or double a heavy mass.", "The magnetic cell is 4 times as large as the crystal's primitive cell. That folds the bands, so the next band can be the same one, brought from another wavevector.", "These masses can depend strongly on the U, and with the same U two codes differed by a quarter in one of our tests. Real carriers in such a crystal may hop as small polarons, which are left out.", "The remaining notes are on the crystal's structure and ground state.", "In our tests on oxides of divalent Mn or Ni, the gap in r²SCAN with a U was mostly too narrow, by up to 1.8 eV.", "r²SCAN+U can choose the wrong magnetic order, or give one to a crystal that really has none."], "caution": "Some of these results are doubtful; see the notes after them.", "structure": {"cell": {"a": 5.121, "c": 9.242}, "sites": [["Mn", "2b", 0, 0, 0], ["Pd", "2c", "1/3", "2/3", 0.25], ["Te", "2d", "2/3", "1/3", 0.25], ["O", "12i", 0.0089, 0.3587, 0.6347]], "relaxed_in": "r²SCAN+U (U = 1.7 eV on Mn)", "starting_structure": "a calculated one from the Alexandria database"}, "values": {"electron_mass_mₑ": 5.4, "electron_masses_by_direction_mₑ": {"in the ab plane": 5.4, "along c": 5.4}, "electron_density_of_states_mass_mₑ": 8.6, "effective_density_of_conduction_states_at_300_K_per_cm3": 6.4e+20, "distance_to_the_next_conduction_band_of_its_spin_eV": 0.0, "hole_mass_mₑ": 4.5, "hole_masses_by_direction_mₑ": {"in the ab plane": 5.8, "along c": 3.1}, "hole_density_of_states_mass_mₑ": 5.2, "effective_density_of_valence_states_at_300_K_per_cm3": 3e+20, "distance_to_the_next_valence_band_of_its_spin_eV": 0.0}, "ground_state": {"method": "r²SCAN+U", "program": "dft", "energy_above_hull_meV_per_atom": 0, "magnetic_order": "antiferromagnetic"}, "notes_on_the_results": {"notes": ["A check of the slopes at some points suggests that the interpolation makes the electrons about 9% too heavy.", "The remaining notes are on the crystal's structure and ground state.", "A non-collinear magnetic order, of which none was calculated, is likely to be lower."], "on_the_method": {"known_error": "We have no test on magnets or on bands as narrow as its electrons' and holes', whose masses depend strongly on the functional and the U, and whose real carriers often hop as small polarons."}}, "run_times": {"this_property": ["r²SCAN+U single point with band energies, 13 runs (72 atoms, 64 k-points, spin-polarised): from 82 s (bands at 1 k-point) to 6.3 min (bands at 128 k-points) on 16 vCPUs (AMD EPYC), summing to 57 min.", "BoltzTraP2, band interpolation and Boltzmann transport (72 atoms, 48 bands, 471 irreducible k-points): 19 s on 4 vCPUs (Intel Xeon).", "Together these used 15 vCPU-hours."]}}